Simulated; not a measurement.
{"formula": "Sc10RuAg3", "space_group": "P6_3/mmc", "property": "core-level shift in X-ray photoemission", "of": {"line": "Ag 3d", "reference": "silver, in space group 225"}, "method": {"name": "r²SCAN without spin–orbit coupling, with a core electron lifted to the Fermi level on one atom in a supercell of 28 atoms, and the valence electrons relaxed (ΔSCF). Our own script subtracts the reference crystal's result", "program": "VASP 6.6.1", "known_error": "In our tests on 43 lines of metals it missed the measured shifts by 0.3 eV on average, and Pd's and Pt's in intermetallics were about 0.6 too high."}, "notes": ["A positive shift is a higher binding energy than the reference's. The initial-state part is from the level's depth in the ground state, and the screening part is positive where the hole is screened less well than in the reference. Satellites, vibrations and surfaces are left out.", "The level's depth is from the crystal's own cell, and the screening part from two runs of the supercell with the same settings, with the hole and without. There the hole's atom is a species of its own, and the others may have softer PAW files.", "The reference was calculated at its measured structure."], "values": {"binding_energy_from_the_fermi_level_eV": 368.7, "binding_energy_shift_eV": 0.4, "initial_state_part_eV": 0.77, "screening_part_eV": -0.37, "counted_from": "the Fermi level", "reference_counted_from": "the Fermi level"}, "structure": {"cell": {"a": 8.764, "c": 9.069}, "sites": [["Sc", "2a", 0, 0, 0], ["Sc", "6h", 0.5409, 0.0818, 0.25], ["Sc", "12k", 0.2084, 0.4168, 0.0571], ["Ru", "2c", "1/3", "2/3", 0.25], ["Ag", "6h", 0.8848, 0.7696, 0.25]], "relaxed_in": "r²SCAN", "starting_structure": "a guess, made by putting other elements into another crystal's structure, and relaxing or resizing it with learned potentials"}, "ground_state": {"method": "r²SCAN", "program": "our DFT code", "energy_above_hull_meV_per_atom": 0, "magnetic_order": "none"}, "run_times": {"this_property": ["VASP, r²SCAN ground state with its core levels, 2 runs: 19 s (1 atom, 23×23×23 k-mesh) and 23 min (28 atoms, 6×6×6 k-mesh) on 16 vCPUs.", "VASP, r²SCAN ΔSCF core-level binding energy from a ground state and a core-hole run, 2 runs (4×4×4 k-mesh): 3.0 min (27 atoms) and 11 min (28 atoms) on 16 vCPUs.", "Together these used 10 vCPU-hours.", "Its runs, timed or not, include those on its reference."]}}